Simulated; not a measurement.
{"formula": "Pb2ZnF6", "space_group": "P4_2/ncm", "property": "lattice thermal conductivity", "of": {"temperature_K": 300}, "method": {"name": "harmonic phonons by finite displacements in r²SCAN", "program": "Our DFT code for the forces and phonopy 4.13 for the interpolation, with our own scripts for the force constants and sums", "known_error": "In our tests of r²SCAN, 11 of 136 crystals with a measured structure had an imaginary mode, and in 7 crystals whose lowest mode was at 20i to 73i cm⁻¹, VASP's lay within 9 cm⁻¹ of it."}, "notes": ["The vibrations are calculated without spin–orbit coupling, which can shift them with such heavy atoms.", "The remaining notes are on the crystal's structure and ground state.", "Without spin–orbit coupling, the gap in r²SCAN of a halide of Tl or Pb is typically about 10% too narrow.", "With spin–orbit coupling a gap in r²SCAN is usually too narrow, so it needn't be nearer the real one than the gap without."], "caution": "Some of these results are doubtful; see the notes after them.", "structure": {"origin_choice": 2, "cell": {"a": 5.645, "c": 15.942}, "sites": [["Pb", "8i", 0.0101, 0.0101, 0.1556], ["Zn", "4c", 0, 0, 0.5], ["F", "4a", 0.75, 0.25, 0], ["F", "4b", 0.75, 0.25, 0.75], ["F", "4e", 0.25, 0.25, 0.2579], ["F", "4e", 0.25, 0.25, 0.4662], ["F", "8i", 0.0542, 0.0542, 0.6219]], "relaxed_in": "r²SCAN", "starting_structure": "a calculated one from the Materials Project"}, "values": {"conductivity_W_per_m_K": null}, "ground_state": {"method": "r²SCAN", "program": "our DFT code", "energy_above_hull_meV_per_atom": 0, "magnetic_order": "none"}, "notes_on_the_results": {"notes": ["No conductivity was calculated, since the Boltzmann equation needs every phonon to be real.", "There are imaginary modes at 5 of the 6 wavevectors that were calculated. The lowest calculated mode is 62i cm⁻¹ at Z. It has 97% of its kinetic energy on F, and moves the atoms mostly perpendicular to c. F moves furthest. So the crystal would distort at 0 K, unless zero-point motion prevents it. Heat can make such a structure stable, which harmonic phonons can't show.", "The remaining notes are on the crystal's structure and ground state.", "The ground state's band edges weren't searched for again with spin–orbit coupling, so its gap with that may be too wide."]}, "run_times": {"this_property": ["Our DFT code, r²SCAN single point (36 atoms, 32 k-points): 30 s on 4 vCPUs (AMD EPYC).", "Our DFT code, r²SCAN single point, 75 runs: from 12 s (36 atoms, 32 k-points) to 53 s (72 atoms, 16 k-points) on 16 vCPUs, summing to 38 min.", "Our DFT code, r²SCAN DFPT permittivity and Born charges with their ground state (36 atoms, 16 k-points, further k-points of its own for the field's response): 27 s on 16 vCPUs (AMD EPYC).", "phonopy, phonon spectrum and thermal properties from given force constants (36 atoms): 10 s on 4 vCPUs (Intel Xeon).", "phonopy, phonon density of states from given force constants (36 atoms): 2 s on 4 vCPUs (Intel Xeon).", "Together these used 10 vCPU-hours."]}}